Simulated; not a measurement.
{"formula": "LaZrS3", "space_group": "Pnma", "property": "orbital make-up of the electronic states", "method": {"name": "r²SCAN, with Löwdin's projections of the states", "program": "our DFT code", "known_error": "In our tests on 61 crystals, our DFT code and VASP agreed within 0.05 eV on a centre and 1 point on a share nine times in ten, but another choice of orbitals often changes a share by 10 to 60% of itself, and typically moves a centre by 0.1 eV, or by 0.3 for an early metal's d and 0.7 for a metal's p."}, "notes": ["Our DFT code projects the states on free atoms' orbitals, made orthogonal by Löwdin's method, and our own script averages over energy, so counts and shares are approximate.", "A shell's centre is the mean energy of the middle 80% of its filled states, over all its element's atoms, and its marks are the means around their 10% and 90% points. Its count includes its share of the bonds, so a formally empty shell has one too.", "Energies are from the Fermi level, and states are counted down to −12 eV, or −17 for La 5d, Zr 4d and S 3p. A shell may have gaps between its marks, so its centre is a mean and needn't be a level. Weight in a distant band can pull a mark far out, and the centre too.", "Densities of states are of both spins, and are converged to about 5%, except beside narrow peaks and in dips. Those at the Fermi level are averaged over about 0.1 eV, so beside a steep edge they take in its tail.", "The rest of the states lies in shells that aren't named, such as most elements' outer s, or in no orbital, as between the atoms. Most metals' empty p shells aren't projected on, so their neighbours' counts and shares take in part of that weight.", "The d shell of La is wide enough to take in part of the neighbours' states, so its weight in the filled states and at the Fermi level can be too high.", "The f shell of La is empty in the free atom, so its count is mixed in from other states, and its weight in the filled states and at the Fermi level depends much on the projection."], "caution": "The crystal's structure or ground state is in some doubt; see the notes after the results.", "values": {"filled_shells": {"La 5d": {"electrons_per_atom": 1.7, "centre_eV": null, "lower_mark_eV": null, "upper_mark_eV": -2.1}, "La 4f": {"electrons_per_atom": 0.2, "centre_eV": -2.88, "lower_mark_eV": -4.9, "upper_mark_eV": -0.2}, "Zr 4d": {"electrons_per_atom": 2.8, "centre_eV": null, "lower_mark_eV": null, "upper_mark_eV": -0.2}, "S 3p": {"electrons_per_atom": 4.6, "centre_eV": -4.27, "lower_mark_eV": -5.8, "upper_mark_eV": -2.7}}, "states_at_the_fermi_level_per_eV_per_atom": 0.3, "mean_states_per_eV_per_atom_in_ranges_from_the_fermi_level": {"−1.5 to 0 eV": 0.13, "−0.3 to 0 eV": 0.41, "0 to 0.3 eV": 0.5, "0 to 1.5 eV": 0.89}, "shares_at_the_fermi_level_percent": {"Zr 4d": 61, "S 3p": 13, "La 5d": 12, "La 4f": 8, "the rest": 6}, "states_at_the_fermi_level_per_eV_per_atom_of_its_element": {"La 5d": 0.17, "La 4f": 0.12, "Zr 4d": 0.9, "S 3p": 0.063}}, "structure": {"cell": {"a": 8.286, "b": 3.864, "c": 13.597}, "sites": [["La", "4c", 0.0769, 0.25, 0.173], ["Zr", "4c", 0.343, 0.25, 0.9484], ["S", "4c", 0.196, 0.25, 0.7837], ["S", "4c", 0.3416, 0.25, 0.5139], ["S", "4c", 0.475, 0.25, 0.1164]], "relaxed_in": "r²SCAN", "starting_structure": "a calculated one from the Alexandria database"}, "ground_state": {"method": "r²SCAN", "program": "our DFT code", "energy_above_hull_meV_per_atom": 53, "magnetic_order": "antiferromagnetic"}, "notes_on_the_results": {"notes": ["Part of La 5d lies far down, among the s bands, which pull its lower mark down to −13.0 eV, and can pull its centre too, which comes out at −5.22 eV, so neither is given as a value.", "Part of Zr 4d lies far down, among the s bands, which pull its lower mark down to −10.3 eV, and can pull its centre too, which comes out at −4.09 eV, so neither is given as a value.", "Within 1.5 eV of the Fermi level the density of states, per eV and atom and averaged over about 0.1 eV, is highest (3.89) at the upper end of that range. Unaveraged, it is under 0.002, as in a gap or a very light band, from about −1.72 to −1.32 eV.", "The remaining notes are on the crystal's structure and ground state.", "DFT often gives a metal weak moments that the real one lacks, so this one's may not be real."]}, "run_times": {"this_property": ["Our DFT code, r²SCAN single point with density of states (20 atoms, 135 k-points, 680-point k-mesh for the density of states, spin-polarised): 3.4 min on 16 vCPUs (Intel Xeon)."]}}